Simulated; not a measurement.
{"formula": "Ag5Te3", "space_group": "I4/mcm", "property": "electric field gradients and quadrupole couplings", "method": {"name": "r²SCAN+rVV10", "program": "dft", "known_error": "In our tests on 74 crystals, 83 quadrupole couplings of various elements lay typically 10% from the measured ones, and within 25% four times in five, though small ones can be far off."}, "notes": ["The gradients are for atoms at rest. Vzz is the tensor's principal value of largest size. A site's number counts its element's sites in the structure's order.", "Spin–orbit coupling is left out, which can move the gradients at and beside Te. In our tests it moved some heavy elements' by next to nothing, and Bi's in Bi₂Se₃ by over half."], "caution": "Some of these results are doubtful; see the notes after them.", "structure": {"cell": {"a": 10.612, "c": 6.923}, "sites": [["Ag", "4d", 0, 0.5, 0], ["Ag", "16j", 0.2738, 0, 0.25], ["Te", "4a", 0, 0, 0.25], ["Te", "8h", 0.1944, 0.6944, 0]], "relaxed_in": "r²SCAN+rVV10", "starting_structure": "a calculated one from the Alexandria database"}, "values": {"sites": {"Ag1": {"Vzz_1e21_V_per_m2": -5.02, "asymmetry": 0.66, "Vzz_axis": "at right angles to c (towards a neighbouring Te)"}, "Ag2": {"Vzz_1e21_V_per_m2": 11.1, "asymmetry": 0.56, "Vzz_axis": "at 86° to its shortest bond (to Te)"}, "Te1": {"Vzz_1e21_V_per_m2": 36.4, "asymmetry": 0.0}, "Te2": {"Vzz_1e21_V_per_m2": 13.5, "asymmetry": 0.07}}}, "ground_state": {"method": "r²SCAN+rVV10", "program": "dft", "energy_above_hull_meV_per_atom": 64, "magnetic_order": "none"}, "notes_on_the_results": {"notes": ["By Löwdin's projections, Ag1's d orbitals hold 9.89 electrons, and dxy + dx²−y² − (dxz + dyz)/2 − dz² is +0.04, with z along the axis of Vzz; Ag2's d orbitals hold 9.86 electrons, and dxy + dx²−y² − (dxz + dyz)/2 − dz² is −0.06, with z along the axis of Vzz. These counts move charge from anions to cations, so they compare only between sites with like neighbours, and to about 0.03 electron. A positive imbalance makes Vzz more positive, but uneven p orbitals, which aren't counted, often outweigh it.", "At Te1 and Te2, a coarser mesh of k-points may change the gradient by up to a quarter, or by 0.04 × 10²¹ V/m² where it is small."]}, "run_times": {"this_property": ["r²SCAN+rVV10 single point with electric field gradients, 2 runs (16 atoms): 17 s (500 k-points) and 24 s (256 k-points) on 16 vCPUs.", "r²SCAN+rVV10 single point (16 atoms, 256 k-points): 15 s on 16 vCPUs (AMD EPYC).", "Together these used 15 vCPU-minutes."]}}